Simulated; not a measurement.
{"formula": "Ba2AuP", "space_group": "R3m", "property": "dielectric response", "method": {"name": "r²SCAN perturbation theory for the field, and r²SCAN+rVV10 finite displacements for the vibrations, at 0 K", "program": "dft", "known_error": "In our tests against measurements, in r²SCAN, electronic permittivities over 5, in transition metals' compounds, were typically 16% too high (12 crystals), and static ones under 20 in those compounds were 13% off (10, mostly measured at room temperature)."}, "notes": ["In our tests on crystals that have gaps under 1.5 eV and no Pb or Bi, the electronic permittivity was up to 40% off.", "The indices and the reflectance, at normal incidence, hold well below the gap and above the vibrations, and the polarisability is by Clausius and Mossotti's relation. A single permittivity is a mean over directions, and the single index and the reflectance follow from the mean electronic permittivity. The principal indices are listed lowest first, and the birefringence is their spread.", "Tensors have x along a and y in the plane of a and b, and a Born tensor is that of the atom at its site's listed position, with a row for each direction of the field. An element's sites are numbered in the structure's order.", "The listed frequencies are harmonic, at Γ and transverse, with each degenerate set given once. Stability away from Γ wasn't calculated.", "The static permittivity is for a cell that keeps its shape, so it leaves out any part from a piezoelectric strain.", "The values leave out spin–orbit coupling."], "caution": "Some of these results are doubtful; see the notes after them.", "structure": {"cell": {"a": 4.596, "c": 23.549}, "sites": [["Ba", "3a", 0, 0, 0], ["Ba", "3a", 0, 0, 0.1875], ["Au", "3a", 0, 0, 0.4279], ["P", "3a", 0, 0, 0.5932]], "relaxed_in": "r²SCAN+rVV10", "starting_structure": "a calculated one from the Alexandria database"}, "values": {"static_permittivity": 15.0, "electronic_permittivity": 9.25, "ionic_permittivity": 5.79, "refractive_index": 3.04, "principal_refractive_indices": [2.954, 2.954, 3.208], "birefringence": 0.253, "reflectance_below_the_gap": 0.255, "electronic_polarisability_Å3_per_formula_unit": 25.1, "static_permittivity_tensor": [[15.1, 0, 0], [0, 15.1, 0], [0, 0, 14.9]], "electronic_permittivity_tensor": [[8.73, 0, 0], [0, 8.73, 0], [0, 0, 10.3]], "born_charges_e": [{"site": "Ba1", "mean": 2.44, "tensor": [[2.46, 0, 0], [0, 2.46, 0], [0, 0, 2.4]]}, {"site": "Ba2", "mean": 2.22, "tensor": [[2.34, 0, 0], [0, 2.34, 0], [0, 0, 2.0]]}, {"site": "Au", "mean": -0.95, "tensor": [[-1.11, 0, 0], [0, -1.11, 0], [0, 0, -0.64]]}, {"site": "P", "mean": -3.71, "tensor": [[-3.69, 0, 0], [0, -3.69, 0], [0, 0, -3.76]]}], "infrared_active_frequencies_cm-1": [54, 65, 77, 122, 184, 209], "permittivity_that_each_adds": [0.71, 0.17, 0.01, 0.01, 3.51, 1.37], "other_optical_frequencies_cm-1": [], "highest_polar_longitudinal_frequency_cm-1": 247}, "ground_state": {"method": "r²SCAN+rVV10", "program": "dft", "energy_above_hull_meV_per_atom": 102, "magnetic_order": "none"}, "notes_on_the_results": {"notes": ["The least direct gap is only 0.99 eV in r²SCAN+rVV10, whose gaps are usually too narrow, so the electronic permittivity and the figures that grow with it may be too large. In our tests r²SCAN's ε∞ was 7% above measurement in GaAs, but 29% in Cu₂O, whose band edge has d states.", "Of the 5.79 that the ions add to the mean permittivity, 3.51 comes from the vibration at 184 cm⁻¹ (kinetic energy 89% P and 11% Ba), 1.37 from that at 209 cm⁻¹ (91% P) and 0.71 from that at 54 cm⁻¹ (61% Au and 35% Ba). The polar vibrations' mean frequency, weighted by what each adds and taken over inverse squares, is 117 cm⁻¹.", "The lowest optical vibration's kinetic energy is 61% Au and 35% Ba, and the highest one's 91% P.", "The remaining notes are on the crystal's structure and ground state.", "Another structure of this formula, one built by analogy with a form of Ba₂AuAs, in space group Fm-3m, lies 69 meV per atom below the crystal.", "At its size, the gap in r²SCAN+rVV10 is typically 20 to 40% too narrow, by our tests, and can be under half the real one."]}, "run_times": {"this_property": ["r²SCAN+rVV10 finite-difference Γ-point phonons with their ground state (4 atoms, 196 k-points): 23 s on 16 vCPUs (Intel Xeon).", "r²SCAN DFPT permittivity and Born charges with their ground state (4 atoms, 196 k-points, further k-points of its own for the field's response): 66 s on 4 vCPUs (Intel Xeon).", "Together these used 11 vCPU-minutes."]}}